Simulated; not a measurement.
{"formula": "SrPdTeO6", "space_group": "P312", "property": "phonon spectrum", "method": {"name": "harmonic phonons by finite displacements in r²SCAN", "program": "The DFT code for the forces and phonopy 4.13 for the interpolation, with our own scripts for the force constants and sums", "known_error": "In our tests of r²SCAN on insulators without moments, the highest optical frequency at Γ, without any longitudinal shift, was typically 1.3% from the measured one (91 crystals) and the entropy at 298 K 1.2% (62), with nine in ten within about 6 and 4%, but one soft polar mode was 30% too low."}, "notes": ["The force constants are from frozen waves at 8 distinct wavevectors, on a superlattice that is at least 10 Å across.", "The LO–TO splitting is from Born charges and ε∞ found by perturbation theory with r²SCAN.", "The optical frequencies at Γ are without the shift of the longitudinal modes.", "The sums over the modes are given whether or not the crystal survives to each temperature, and leave out anharmonicity and thermal expansion.", "An instability between the calculated wavevectors could be missed, as could a weak one to a uniform strain.", "The Debye temperature is that of a Debye spectrum with the same mean frequency, and can lie far from the usual one, which rests on the sound waves.", "The dispersion's lines are in the reciprocal axes of the conventional cell, and run from Γ up to the wave that doubles the primitive cell. A point with * is interpolated, which is least sure for the lowest branches, and can make a real mode imaginary. At ζ = 0 the longitudinal modes have their shift for that direction.", "The values leave out spin–orbit coupling.", "The remaining notes are on the crystal's structure and ground state.", "In our tests on compounds of Rh, Ir, Pd, Pt or Au with oxygen or a halogen, the gap in r²SCAN was typically 30 to 50% narrower than HSE06's, which may itself be too wide."], "values": {"has_imaginary_modes": false, "highest_frequency_cm-1": 691, "optical_frequencies_at_gamma_cm-1": [127, 127, 142, 201, 225, 225, 255, 316, 316, 324, 329, 329, 501, 501, 557, 557, 565, 585, 585, 587, 623, 672, 672, 677], "highest_longitudinal_frequency_at_gamma_cm-1": 691, "frequencies_at_zone_boundary_cm-1": {"L": [60, 82, 115, 125, 132, 149, 199, 222, 234, 246, 272, 284, 302, 347, 362, 511, 524, 544, 561, 579, 596, 607, 617, 626, 667, 671, 680], "A": [64, 64, 97, 111, 111, 190, 204, 215, 215, 257, 316, 317, 317, 332, 332, 503, 503, 557, 557, 568, 585, 593, 593, 666, 666, 678, 683], "M": [70, 86, 112, 119, 134, 144, 196, 231, 238, 246, 272, 291, 295, 342, 361, 511, 522, 550, 568, 571, 601, 607, 611, 627, 667, 669, 689]}, "dispersion_cm-1": {"(ζ, 0, 0)": {"ζ = 0": [0, 0, 0, 127, 140, 142, 201, 225, 228, 255, 316, 324, 329, 329, 332, 501, 557, 557, 565, 567, 585, 587, 623, 627, 672, 677, 691], "ζ = 1/4": [41, 63, 109, 117, 138, 142, 179, 228, 231, 255, 296, 307, 309, 337, 352, 504, 538, 554, 567, 568, 594, 598, 618, 626, 671, 673, 690], "ζ = 1/2": [70, 86, 112, 119, 134, 144, 196, 231, 238, 246, 272, 291, 295, 342, 361, 511, 522, 550, 568, 571, 601, 607, 611, 627, 667, 669, 689]}, "(ζ, ζ, 0)": {"ζ = 0": [0, 0, 0, 127, 140, 142, 201, 225, 228, 255, 316, 324, 329, 329, 332, 501, 557, 557, 565, 567, 585, 587, 623, 627, 672, 677, 691], "ζ = 1/3*": [88, 94, 114, 122, 133, 143, 200, 209, 214, 257, 286, 289, 321, 335, 338, 502, 517, 561, 564, 580, 600, 613, 614, 619, 668, 677, 681], "ζ = 1/2": [70, 86, 112, 119, 134, 144, 196, 231, 238, 246, 272, 291, 295, 342, 361, 511, 522, 550, 568, 571, 601, 607, 611, 627, 667, 669, 689]}, "(0, 0, ζ)": {"ζ = 0": [0, 0, 0, 127, 127, 184, 201, 225, 225, 264, 316, 316, 324, 329, 329, 501, 501, 557, 557, 565, 585, 585, 587, 672, 672, 677, 684], "ζ = 1/4*": [41, 41, 66, 119, 122, 188, 202, 219, 221, 260, 315, 318, 320, 328, 334, 502, 502, 556, 557, 567, 586, 587, 590, 669, 670, 678, 683], "ζ = 1/2": [64, 64, 97, 111, 111, 190, 204, 215, 215, 257, 316, 317, 317, 332, 332, 503, 503, 557, 557, 568, 585, 593, 593, 666, 666, 678, 683]}}, "density_of_states": {"bin_width_cm-1": 40, "percent_of_modes": [0, 5, 8, 9, 4, 8, 6, 8, 8, 0, 0, 0, 5, 8, 11, 9, 9, 3]}, "mean_frequency_cm-1": 382, "mean_frequency_by_element_cm-1": {"Sr": 129, "Pd": 270, "Te": 250, "O": 465}, "debye_temperature_of_the_mean_frequency_K": 733, "widest_gap_cm-1": 139, "branch_groups": [{"branches": 15, "range_cm-1": [0, 362], "kinetic_energy_percent": {"O": 46, "Sr": 20, "Te": 17, "Pd": 16}}, {"branches": 12, "range_cm-1": [501, 691], "kinetic_energy_percent": {"O": 92}}], "zero_point_energy_meV_per_atom": 71.1, "vibrational_free_energy_meV_per_atom": {"50 K": 71, "100 K": 69, "200 K": 60, "298 K": 45, "600 K": -39, "1000 K": -204}, "vibrational_entropy_J_per_K_mol_atoms": {"50 K": 1.4, "100 K": 4.9, "200 K": 12.2, "298 K": 18.7, "600 K": 33.4, "1000 K": 45.5}, "isochoric_heat_capacity_J_per_K_mol_atoms": {"50 K": 3.0, "100 K": 7.4, "200 K": 14.2, "298 K": 18.4, "600 K": 22.9, "1000 K": 24.2}, "isochoric_specific_heat_at_298_K_J_per_g_K": 0.396, "mean_on_site_force_constant_N_per_m": {"Sr": 99, "Pd": 630, "Te": 695, "O": 235}, "rms_displacement_along_one_axis_at_298_K_Å": {"Sr": 0.085, "Pd": 0.064, "Te": 0.065, "O": 0.088}, "rms_displacement_along_one_axis_at_0_K_Å": {"Sr": 0.041, "Pd": 0.03, "Te": 0.03, "O": 0.056}, "rms_displacement_by_axis_at_298_K_Å": {"Sr": {"c": 0.074, "perpendicular to c": 0.09}, "Pd": {"c": 0.074, "perpendicular to c": 0.059}, "Te": {"c": 0.074, "perpendicular to c": 0.059}, "O": {"c": 0.094, "perpendicular to c": 0.085}}}, "structure": {"cell": {"a": 5.193, "c": 5.425}, "sites": [["Sr", "1a", 0, 0, 0], ["Pd", "1d", "1/3", "2/3", 0.5], ["Te", "1f", "2/3", "1/3", 0.5], ["O", "6l", 0.3756, 0.0094, 0.7004]], "relaxed_in": "r²SCAN", "starting_structure": "a calculated one, made by putting other elements into a structure from the Materials Project or the Crystallography Open Database and relaxing it with the learned potential PET-OMat"}, "ground_state": {"method": "r²SCAN", "program": "dft", "energy_above_hull_meV_per_atom": 0, "magnetic_order": "none"}, "notes_on_the_results": {"notes": ["The zone's boundary is listed only where a wave doubles the cell. The softest mode there has 37% of its kinetic energy on Sr, 26% on Te, 20% on O and 17% on Pd, and moves the atoms mostly perpendicular to c. Sr moves furthest."]}, "run_times": {"this_property": ["r²SCAN single point, 13 runs (9 atoms, 192 k-points): 11 to 25 s each on 4 vCPUs (AMD EPYC), summing to 4.2 min.", "r²SCAN single point, 5 runs (18 atoms, 96 k-points): 13 to 19 s each on 16 vCPUs (AMD EPYC), summing to 75 s.", "r²SCAN single point, 86 runs: from 11 s (18 atoms, 96 k-points) to 76 s (36 atoms, 48 k-points) on 16 vCPUs, summing to 48 min.", "r²SCAN DFPT permittivity and Born charges with their ground state (9 atoms, 150 k-points, further k-points of its own for the field's response): 8 s on 16 vCPUs (AMD EPYC).", "phonopy, phonon spectrum and thermal properties from given force constants (9 atoms): 3 s on 4 vCPUs (Intel Xeon).", "phonopy, phonon density of states from given force constants (9 atoms): 2 s on 4 vCPUs (Intel Xeon).", "phonopy, phonon dispersion from given force constants (9 atoms): 2 s on 4 vCPUs (Intel Xeon).", "Together these used 14 vCPU-hours."]}}